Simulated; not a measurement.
{"formula": "Ba2Mg6AgGa", "space_group": "R-3m", "property": "Bader charges", "method": {"name": "r²SCAN, with Bader's analysis of the density", "program": "our DFT code", "known_error": "In our tests on over 100 crystals, our DFT code's and VASP's mean charges of an element differed by 0.01 e in the median, and by about 0.3 e at most, in perchlorates, where our DFT code's match a calculation with all the electrons."}, "notes": ["A Bader charge is not an oxidation state: in a salt it's usually smaller, and in an alloy it also counts how the atoms share the space.", "Our own script averages the atoms' charges, and gives any maximum of the density on a bond between two like atoms of a non-metal or metalloid to those atoms.", "Electrons between the atoms, as in an electride, count as an atom's unless the density has a maximum there."], "structure": {"cell": {"a": 7.288, "c": 18.984}, "sites": [["Ba", "6c", 0, 0, 0.2122], ["Mg", "18h", 0.1402, 0.8598, 0.6126], ["Ag", "3a", 0, 0, 0], ["Ga", "3b", 0, 0, 0.5]], "relaxed_in": "r²SCAN", "starting_structure": "a calculated one from the Alexandria database"}, "values": {"mean_charges_e": {"Ba": 1.08, "Mg": 0.96, "Ag": -4.07, "Ga": -3.88}, "mean_basin_volumes_Å3": {"Ba": 34.8, "Mg": 15.0, "Ag": 65.1, "Ga": 66.2}}, "ground_state": {"method": "r²SCAN", "program": "our DFT code", "energy_above_hull_meV_per_atom": 68, "magnetic_order": "none"}, "run_times": {"this_property": ["Our DFT code, r²SCAN single point with Bader charges (10 atoms, 7×7×7 k-mesh): 44 s on 4 vCPUs (Intel Xeon)."]}}